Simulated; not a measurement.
{"material": "CuZn on InGaP₂(001)", "family": "metallic compounds on III–V and II–VI semiconductors", "design": {"semiconductor": "InGaP2", "face": "(001)", "contact": "CuZn"}, "name": "CuZn on InGaP₂(001)", "semiconductor": "InGaP2", "semiconductor_face": "(001)", "contact": "CuZn", "contact_structure": "relaxed from COD 9008814", "contact_space_group": "Pm-3m", "spin": "none, so any magnetic order is left out", "terminating_element": null, "segregated_element": null, "method": "Periodic cells of alternating semiconductor and contact, each with two interfaces and its own orientation of the contact, which takes the strain. The learned potential PET-MAD chose each cell's endings and arrangement. Our DFT code then relaxed all but the semiconductor's middle in r²SCAN (PAW, 480 eV). A barrier joins r²SCAN's Fermi level to the bulk's HSE06 band edges through the electrostatic potential in that middle, with spin–orbit coupling in the valence edge. It and the interface energy are means of the cell's two interfaces. The interface energy is against the bulk semiconductor and the strained contact, whose strain energy is the learned potential's, at the chemical potentials given, which are in the middle of any range that is left free, and against the pure element for any added atoms. That with no reservoir has each cell at the potentials that favour it least, of those that the two crystals allow with the difference between the two mixed elements held as given. A relaxation has settled once its forces are under 0.12 eV/Å and the next step promises under 0.03 eV, or once they are under 0.35 eV/Å and two steps have gained under 0.03 eV.", "check_against_measurements": {"summary": "This method failed its comparison with measurements on such contacts. Against 47 published barriers of cleanly laid contacts on III–V crystals, nearly all pure metals and two on an antimony-covered face, it was 0.30 eV off (root mean square), and 0.19 eV too low on average. The difference between two contacts on one crystal was 0.22 eV off, which is worse than the 0.17 eV of predicting none, though the difference between two semiconductors under one metal did beat that. These compounds, the ordered alloys and interface energies are unchecked. So these values are this method's, and aren't known to be a real contact's.", "properties": {}}, "notes": ["every interface is clean and at 0 K; the search lets the outer 3 to 4 Å of each crystal mix, which for a reactive metal can take up most or all of the contact, as that may be only 11 Å thick", "the search is short and can miss the lowest arrangement, and the barriers have no image lowering or band bending", "the k-mesh is shifted to leave out the zone's centre, so states at a band's very edge aren't sampled; a negative barrier means that the Fermi level lies in the band, and its size is rough", "VASP supplied the band edges' small steps from the k-mesh to the true extrema, and the spin–orbit shift", "the two mixed elements' chemical potentials differ as the energies of formation of InP and GaP do, or as nearly as the contact allows", "InGaP₂ is an ordered crystal, which stands for the alloy with equal parts"], "caution": "Some of these results are doubtful; see the notes after them.", "electron_barrier_eV": 0.86, "hole_barrier_eV": 0.87, "hse06_band_gap_eV": 1.73, "interface_energy_J_per_m2": 0.8, "interface_energy_with_no_reservoir_J_per_m2": 0.99, "values_are": "means over the cells", "cells_without_a_result": 0, "barrier_standard_error_eV": 0.09, "barrier_standard_error_is": "from the difference between a cell's two interfaces", "chemical_potentials_against_the_elements_eV": {"In": -0.35, "Ga": -0.64, "P": -0.35, "Cu": -0.11, "Zn": -0.11}, "cells": [{"contact_face": "(100)", "contact_strains_percent": [-3.1, -3.1], "area_angstrom2": 64.1, "formula": "Cu35Ga16In16P36Zn32", "electron_barrier_eV": 0.74, "hole_barrier_eV": 0.99, "interface_energy_J_per_m2": 0.59, "rough_electron_barriers_at_the_semiconductors_upper_and_lower_faces_from_the_field_in_its_middle_eV": [0.87, 0.62], "k_mesh": [4, 4, 1], "largest_force_eV_per_angstrom": 0.03, "relaxation_settled": true, "thickest_mixed_layer_angstrom": 0.0, "contact_atoms": 67, "contact_atoms_over_3.6_angstrom_from_the_semiconductors": 48, "structure_from_the_learned_potential": {"lattice_angstrom": [[8.004, 0.0, 0.0], [0.0, 8.004, 0.0], [-0.001, -0.023, 37.5]], "species": ["Cu", "Cu", "Cu", "Cu", "Cu", "Cu", "Cu", "Cu", "Zn", "Zn", "Zn", "Zn", "Zn", "Zn", "Zn", "Zn", "Cu", "Cu", "Cu", "Cu", "Cu", "Cu", "P", "P", "P", "P", "In", "In", "In", "In", "P", "P", "P", "P", "Ga", "Ga", "Ga", "Ga", "P", "P", "P", "P", "In", "In", "In", "In", "P", "P", "P", "P", "Ga", "Ga", "Ga", "Ga", "P", "P", "P", "P", "In", "In", "In", "In", "P", "P", "P", "P", "Ga", "Ga", "Ga", "Ga", "P", "P", "P", "P", "In", "In", "In", "In", "P", "P", "P", "P", "Ga", "Ga", "Ga", "Ga", "P", "P", "P", "P", "Cu", "Cu", "Cu", "Cu", "Cu", "Zn", "Zn", "Zn", "Zn", "Zn", "Zn", "Zn", "Zn", "Cu", "Cu", "Cu", "Cu", "Cu", "Cu", "Cu", "Cu", "Zn", "Zn", "Zn", "Zn", "Zn", "Zn", "Zn", "Zn", "Cu", "Cu", "Cu", "Cu", "Cu", "Cu", "Cu", "Cu", "Zn", "Zn", "Zn", "Zn", "Zn", "Zn", "Zn", "Zn"], "cartesian_positions_angstrom": [[2.002, 2.009, -15.676], [2.003, 6.005, -15.676], [6.011, 2.009, -15.711], [6.011, 6.004, -15.711], [4.07, 4.006, -15.639], [7.95, 0.006, -15.639], [4.072, 0.004, -15.687], [7.947, 4.008, -15.696], [1.993, 4.007, -14.21], [2.018, 0.005, -14.212], [4.08, 6.016, -14.15], [4.08, 1.995, -14.15], [7.934, 2.018, -14.148], [7.934, 5.996, -14.148], [6.001, 0.004, -14.043], [6.019, 4.006, -14.041], [2.006, 6.01, -12.688], [2.005, 2.007, -12.688], [0.049, 4.006, -12.554], [3.966, 8.006, -12.561], [0.049, 8.008, -12.582], [3.966, 4.004, -12.583], [6.015, 0.007, -11.556], [6.005, 4.009, -11.555], [2.003, 0.007, -11.398], [2.017, 4.009, -11.397], [6.0, 6.011, -10.025], [6.001, 2.009, -10.025], [2.0, 2.01, -9.723], [1.999, 6.012, -9.723], [4.08, 2.007, -8.333], [4.08, 6.01, -8.333], [7.923, 6.008, -8.333], [7.924, 2.007, -8.333], [-0.017, 0.006, -7.023], [-0.018, 4.008, -7.022], [4.026, 8.011, -7.022], [4.026, 4.009, -7.023], [6.007, -0.0, -5.702], [6.006, 4.002, -5.702], [2.004, 8.004, -5.736], [2.004, 4.002, -5.736], [6.003, 6.003, -4.164], [6.003, 2.001, -4.164], [2.001, 6.003, -4.164], [2.001, 2.001, -4.164], [8.004, 6.003, -2.616], [0.0, 2.001, -2.616], [4.002, 6.003, -2.616], [4.002, 2.001, -2.616], [0.0, 0.0, -1.308], [0.0, 4.002, -1.308], [4.002, 8.004, -1.308], [4.002, 4.002, -1.308], [6.003, 0.0, 0.0], [6.003, 4.002, 0.0], [2.001, 8.004, 0.0], [2.001, 4.002, 0.0], [6.003, 6.003, 1.549], [6.003, 2.001, 1.549], [2.001, 6.003, 1.549], [2.001, 2.001, 1.549], [8.004, 6.003, 3.098], [0.0, 2.001, 3.098], [4.002, 6.003, 3.098], [4.002, 2.001, 3.098], [0.0, 0.0, 4.406], [0.0, 4.002, 4.406], [4.002, 8.004, 4.406], [4.002, 4.002, 4.406], [6.004, -0.006, 5.712], [6.005, 3.998, 5.705], [2.001, 7.998, 5.712], [2.0, 3.998, 5.704], [6.0, 5.994, 7.262], [6.0, 2.001, 7.261], [1.999, 5.994, 7.261], [2.0, 2.001, 7.26], [4.0, 2.013, 8.805], [4.0, 5.97, 8.806], [8.002, 2.011, 8.808], [-0.002, 5.969, 8.809], [4.0, 7.994, 10.047], [8.004, 7.992, 10.06], [4.0, 3.99, 10.172], [-0.001, 3.989, 10.18], [6.021, 7.986, 11.425], [1.982, 7.989, 11.427], [2.001, 3.986, 11.483], [6.001, 3.984, 11.482], [5.979, 1.966, 12.522], [2.024, 6.002, 12.525], [2.025, 1.969, 12.525], [5.981, 6.0, 12.523], [4.004, 7.987, 12.756], [1.99, 3.984, 13.982], [6.019, 3.982, 13.982], [1.821, 7.986, 14.03], [6.182, 7.985, 14.031], [-0.0, 5.974, 14.077], [8.003, 1.995, 14.076], [4.004, 2.106, 14.102], [4.005, 5.861, 14.1], [4.006, 7.986, 15.442], [1.982, 2.007, 15.569], [1.984, 5.96, 15.568], [6.027, 5.958, 15.577], [6.027, 2.007, 15.578], [8.004, 3.985, 15.609], [4.011, 3.985, 15.684], [-0.001, 7.989, 15.71], [4.003, 1.929, 17.141], [2.066, 7.986, 17.119], [4.004, 6.039, 17.141], [1.98, 3.984, 17.165], [8.009, 2.014, 17.191], [5.944, 7.985, 17.135], [8.009, 5.956, 17.19], [6.032, 3.984, 17.186], [2.018, 1.968, 18.715], [8.03, 7.986, 18.644], [2.018, 5.998, 18.714], [8.032, 3.985, 18.754], [5.994, 1.967, 18.709], [3.985, 7.985, 18.774], [5.995, 5.999, 18.71], [3.986, 3.984, 18.644], [4.001, 2.009, 20.26], [1.981, 7.986, 20.306], [4.001, 5.958, 20.26], [2.03, 3.984, 20.292], [8.013, 1.96, 20.246], [6.034, 7.986, 20.231], [8.014, 6.01, 20.247], [5.984, 3.984, 20.215]]}, "structure_relaxed_in_r2scan": {"lattice_angstrom": [[8.004, 0.0, 0.0], [0.0, 8.004, 0.0], [-0.003, -0.022, 37.435]], "species": ["Cu", "Cu", "Cu", "Cu", "Cu", "Cu", "Cu", "Cu", "Zn", "Zn", "Zn", "Zn", "Zn", "Zn", "Zn", "Zn", "Cu", "Cu", "Cu", "Cu", "Cu", "Cu", "P", "P", "P", "P", "In", "In", "In", "In", "P", "P", "P", "P", "Ga", "Ga", "Ga", "Ga", "P", "P", "P", "P", "In", "In", "In", "In", "P", "P", "P", "P", "Ga", "Ga", "Ga", "Ga", "P", "P", "P", "P", "In", "In", "In", "In", "P", "P", "P", "P", "Ga", "Ga", "Ga", "Ga", "P", "P", "P", "P", "In", "In", "In", "In", "P", "P", "P", "P", "Ga", "Ga", "Ga", "Ga", "P", "P", "P", "P", "Cu", "Cu", "Cu", "Cu", "Cu", "Zn", "Zn", "Zn", "Zn", "Zn", "Zn", "Zn", "Zn", "Cu", "Cu", "Cu", "Cu", "Cu", "Cu", "Cu", "Cu", "Zn", "Zn", "Zn", "Zn", "Zn", "Zn", "Zn", "Zn", "Cu", "Cu", "Cu", "Cu", "Cu", "Cu", "Cu", "Cu", "Zn", "Zn", "Zn", "Zn", "Zn", "Zn", "Zn", "Zn"], "cartesian_positions_angstrom": [[2.005, 2.007, -15.663], [2.006, 6.008, -15.663], [6.009, 2.008, -15.681], [6.009, 6.006, -15.681], [4.067, 4.007, -15.622], [7.955, 0.005, -15.62], [4.069, 0.005, -15.688], [7.948, 4.007, -15.688], [1.99, 4.007, -14.217], [2.026, 0.005, -14.214], [4.089, 6.021, -14.105], [4.089, 1.992, -14.105], [7.929, 2.02, -14.107], [7.93, 5.994, -14.107], [5.996, 0.005, -14.048], [6.02, 4.007, -14.048], [2.009, 6.007, -12.678], [2.008, 2.007, -12.678], [0.049, 4.007, -12.537], [3.964, 8.008, -12.532], [0.052, 8.009, -12.579], [3.96, 4.006, -12.574], [6.019, 0.005, -11.577], [6.0, 4.007, -11.576], [1.996, 0.005, -11.432], [2.013, 4.007, -11.429], [6.006, 6.008, -10.06], [6.006, 2.006, -10.06], [2.003, 2.006, -9.752], [2.003, 6.008, -9.752], [4.084, 2.003, -8.355], [4.084, 6.007, -8.355], [7.926, 6.006, -8.354], [7.926, 2.004, -8.354], [-0.014, 0.003, -7.036], [-0.014, 4.005, -7.036], [4.02, 8.007, -7.036], [4.02, 4.005, -7.037], [6.005, 0.001, -5.709], [6.004, 4.003, -5.71], [2.003, 8.005, -5.736], [2.003, 4.003, -5.736], [6.003, 6.003, -4.164], [6.003, 2.001, -4.164], [2.001, 6.003, -4.164], [2.001, 2.001, -4.164], [8.004, 6.003, -2.616], [0.0, 2.001, -2.616], [4.002, 6.003, -2.616], [4.002, 2.001, -2.616], [0.0, 0.0, -1.308], [0.0, 4.002, -1.308], [4.002, 8.004, -1.308], [4.002, 4.002, -1.308], [6.003, 0.0, 0.0], [6.003, 4.002, 0.0], [2.001, 8.004, 0.0], [2.001, 4.002, 0.0], [6.003, 6.003, 1.549], [6.003, 2.001, 1.549], [2.001, 6.003, 1.549], [2.001, 2.001, 1.549], [8.004, 6.003, 3.098], [0.0, 2.001, 3.098], [4.002, 6.003, 3.098], [4.002, 2.001, 3.098], [0.0, 0.0, 4.406], [0.0, 4.002, 4.406], [4.002, 8.004, 4.406], [4.002, 4.002, 4.406], [6.003, -0.004, 5.723], [6.002, 3.999, 5.716], [2.001, 8.0, 5.722], [2.002, 3.998, 5.715], [6.002, 5.995, 7.279], [6.002, 2.001, 7.279], [2.001, 5.995, 7.277], [2.002, 2.001, 7.277], [4.001, 2.014, 8.835], [4.001, 5.971, 8.835], [8.005, 2.018, 8.832], [0.001, 5.967, 8.832], [4.003, 7.994, 10.089], [8.004, 7.994, 10.077], [4.004, 3.992, 10.212], [-0.0, 3.992, 10.218], [6.047, 7.99, 11.463], [1.957, 7.99, 11.467], [2.006, 3.988, 11.518], [6.0, 3.988, 11.515], [5.958, 1.967, 12.521], [2.048, 6.008, 12.518], [2.048, 1.968, 12.517], [5.959, 6.008, 12.521], [4.007, 7.989, 12.754], [1.993, 3.987, 14.013], [6.015, 3.987, 14.007], [1.84, 7.989, 14.056], [6.175, 7.989, 14.056], [0.004, 5.973, 14.048], [8.008, 2.0, 14.048], [4.001, 2.106, 14.085], [4.001, 5.866, 14.084], [4.012, 7.988, 15.467], [1.98, 2.007, 15.59], [1.981, 5.966, 15.59], [6.026, 5.963, 15.585], [6.027, 2.009, 15.585], [8.001, 3.986, 15.593], [4.009, 3.986, 15.664], [0.003, 7.988, 15.699], [4.006, 1.938, 17.126], [2.066, 7.988, 17.093], [4.007, 6.033, 17.127], [1.977, 3.986, 17.134], [8.004, 2.018, 17.171], [5.95, 7.987, 17.11], [8.004, 5.954, 17.17], [6.029, 3.986, 17.155], [2.013, 1.973, 18.68], [8.032, 7.987, 18.621], [2.012, 5.998, 18.68], [8.027, 3.986, 18.744], [5.996, 1.972, 18.681], [3.987, 7.987, 18.757], [5.997, 5.998, 18.681], [3.982, 3.985, 18.627], [4.003, 2.012, 20.232], [1.976, 7.987, 20.282], [4.003, 5.958, 20.232], [2.026, 3.985, 20.272], [8.009, 1.958, 20.224], [6.04, 7.987, 20.212], [8.009, 6.013, 20.225], [5.98, 3.985, 20.2]]}}, {"contact_face": "(110)", "contact_strains_percent": [2.8, -3.1], "area_angstrom2": 48.0, "formula": "Cu21Ga12In12P27Zn27", "electron_barrier_eV": 1.03, "hole_barrier_eV": 0.7, "interface_energy_J_per_m2": 0.81, "rough_electron_barriers_at_the_semiconductors_upper_and_lower_faces_from_the_field_in_its_middle_eV": [1.35, 0.71], "k_mesh": [6, 4, 1], "largest_force_eV_per_angstrom": 0.072, "relaxation_settled": true, "thickest_mixed_layer_angstrom": 0.0, "contact_atoms": 48, "contact_atoms_over_3.6_angstrom_from_the_semiconductors": 35, "structure_from_the_learned_potential": {"lattice_angstrom": [[4.002, 4.002, 0.0], [-8.004, 4.002, 0.0], [2.399, 1.667, 38.128]], "species": ["Zn", "Zn", "Zn", "Cu", "Cu", "Zn", "Cu", "Cu", "Zn", "Zn", "Cu", "Zn", "Zn", "P", "P", "P", "In", "In", "In", "P", "P", "P", "Ga", "Ga", "Ga", "P", "P", "P", "In", "In", "In", "P", "P", "P", "Ga", "Ga", "Ga", "P", "P", "P", "In", "In", "In", "P", "P", "P", "Ga", "Ga", "Ga", "P", "P", "P", "In", "In", "In", "P", "P", "P", "Ga", "Ga", "Ga", "P", "P", "P", "Zn", "Zn", "Zn", "Cu", "Cu", "Zn", "Zn", "Cu", "Cu", "Zn", "Zn", "Cu", "Zn", "Cu", "Zn", "Cu", "Zn", "Cu", "Zn", "Cu", "Zn", "Cu", "Zn", "Cu", "Zn", "Cu", "Zn", "Cu", "Zn", "Cu", "Zn", "Cu", "Zn", "Cu", "Zn"], "cartesian_positions_angstrom": [[-3.786, 7.63, -14.942], [-0.801, 4.682, -15.05], [-2.799, 2.676, -15.068], [-5.242, 3.2, -15.136], [-3.39, 5.154, -15.121], [-5.805, 5.678, -14.708], [-0.257, 2.126, -14.768], [1.697, 4.199, -14.853], [-2.23, 6.053, -13.153], [-4.037, 3.954, -12.974], [-1.979, 1.951, -12.897], [0.151, 3.7, -12.81], [0.072, 0.523, -12.62], [-1.98, 3.996, -11.618], [-5.925, 3.969, -11.492], [2.044, 4.033, -11.434], [-5.973, 6.0, -9.888], [-2.002, 5.977, -9.872], [-2.039, 2.031, -9.85], [0.009, 2.022, -8.36], [-3.997, 5.994, -8.328], [-0.02, 6.012, -8.311], [-4.01, 4.005, -7.001], [0.004, 0.015, -7.036], [0.015, 4.003, -7.017], [-6.013, 4.004, -5.72], [2.014, 4.001, -5.726], [-1.993, 3.998, -5.724], [-2.001, 6.003, -4.164], [2.001, 2.001, -4.164], [-2.001, 2.001, -4.164], [-4.002, 2.001, -2.616], [-4.002, 6.003, -2.616], [0.0, 2.001, -2.616], [-4.002, 4.002, -1.308], [0.0, 0.0, -1.308], [0.0, 4.002, -1.308], [-6.003, 4.002, 0.0], [2.001, 4.002, 0.0], [-2.001, 4.002, 0.0], [-2.001, 6.003, 1.549], [2.001, 2.001, 1.549], [-2.001, 2.001, 1.549], [-4.002, 2.001, 3.098], [-4.002, 6.003, 3.098], [0.0, 2.001, 3.098], [-4.002, 4.002, 4.406], [0.0, 0.0, 4.406], [0.0, 4.002, 4.406], [-6.004, 4.002, 5.706], [2.001, 3.993, 5.709], [-2.0, 3.994, 5.706], [-2.001, 5.999, 7.256], [-2.001, 1.993, 7.268], [1.994, 1.997, 7.271], [-4.008, 2.002, 8.808], [-3.998, 5.982, 8.805], [-0.006, 1.986, 8.822], [-0.016, 4.009, 10.11], [-3.978, 7.968, 10.121], [-4.008, 3.993, 10.134], [2.0, 3.969, 11.416], [-2.002, 3.98, 11.46], [-6.002, 3.999, 11.482], [-1.791, 1.95, 12.576], [1.792, 2.009, 12.637], [-2.002, 5.986, 12.639], [1.904, 4.027, 14.318], [-0.092, 2.038, 14.622], [-3.647, 7.532, 14.797], [-0.568, 4.552, 14.668], [-3.068, 5.081, 14.728], [-5.152, 3.019, 14.733], [-5.559, 5.563, 14.985], [-2.655, 2.519, 14.841], [-4.578, 6.52, 17.12], [-4.091, 4.032, 16.734], [0.369, 5.516, 16.925], [0.948, 3.053, 16.704], [-6.624, 4.532, 17.011], [-2.112, 6.038, 16.831], [-1.547, 3.531, 16.834], [-1.126, 0.988, 16.699], [1.948, 3.976, 18.875], [-5.586, 5.481, 19.159], [-5.011, 3.01, 18.831], [-0.558, 4.475, 18.95], [-0.049, 1.988, 18.87], [-3.536, 7.505, 19.125], [-3.086, 4.947, 18.845], [-2.527, 2.473, 18.925], [0.435, 5.518, 21.006], [0.963, 2.984, 21.08], [-6.616, 4.451, 21.258], [-2.056, 5.988, 20.888], [-1.578, 3.496, 20.984], [-1.076, 0.993, 21.07], [-4.53, 6.542, 21.227], [-4.093, 4.017, 20.97]]}, "structure_relaxed_in_r2scan": {"lattice_angstrom": [[4.002, 4.002, 0.0], [-8.004, 4.002, 0.0], [2.384, 1.703, 38.163]], "species": ["Zn", "Zn", "Zn", "Cu", "Cu", "Zn", "Cu", "Cu", "Zn", "Zn", "Cu", "Zn", "Zn", "P", "P", "P", "In", "In", "In", "P", "P", "P", "Ga", "Ga", "Ga", "P", "P", "P", "In", "In", "In", "P", "P", "P", "Ga", "Ga", "Ga", "P", "P", "P", "In", "In", "In", "P", "P", "P", "Ga", "Ga", "Ga", "P", "P", "P", "In", "In", "In", "P", "P", "P", "Ga", "Ga", "Ga", "P", "P", "P", "Zn", "Zn", "Zn", "Cu", "Cu", "Zn", "Zn", "Cu", "Cu", "Zn", "Zn", "Cu", "Zn", "Cu", "Zn", "Cu", "Zn", "Cu", "Zn", "Cu", "Zn", "Cu", "Zn", "Cu", "Zn", "Cu", "Zn", "Cu", "Zn", "Cu", "Zn", "Cu", "Zn", "Cu", "Zn"], "cartesian_positions_angstrom": [[-3.79, 7.622, -14.968], [-0.807, 4.67, -15.074], [-2.808, 2.663, -15.071], [-5.253, 3.218, -15.136], [-3.402, 5.142, -15.121], [-5.835, 5.679, -14.732], [-0.277, 2.11, -14.754], [1.687, 4.181, -14.888], [-2.215, 6.045, -13.155], [-4.017, 3.953, -12.962], [-1.986, 1.946, -12.883], [0.131, 3.698, -12.82], [0.079, 0.542, -12.628], [-1.98, 4.017, -11.601], [-5.921, 3.969, -11.515], [2.038, 4.021, -11.46], [-5.965, 6.001, -9.893], [-2.005, 5.99, -9.873], [-2.036, 2.006, -9.86], [0.01, 2.014, -8.362], [-3.995, 6.001, -8.319], [-0.015, 6.013, -8.313], [-4.006, 4.007, -7.004], [0.002, 0.017, -7.033], [0.013, 3.999, -7.024], [-6.009, 4.006, -5.718], [2.009, 4.004, -5.722], [-1.993, 4.0, -5.721], [-2.001, 6.003, -4.164], [2.001, 2.001, -4.164], [-2.001, 2.001, -4.164], [-4.002, 2.001, -2.616], [-4.002, 6.003, -2.616], [0.0, 2.001, -2.616], [-4.002, 4.002, -1.308], [0.0, 0.0, -1.308], [0.0, 4.002, -1.308], [-6.003, 4.002, 0.0], [2.001, 4.002, 0.0], [-2.001, 4.002, 0.0], [-2.001, 6.003, 1.549], [2.001, 2.001, 1.549], [-2.001, 2.001, 1.549], [-4.002, 2.001, 3.098], [-4.002, 6.003, 3.098], [0.0, 2.001, 3.098], [-4.002, 4.002, 4.406], [0.0, 0.0, 4.406], [0.0, 4.002, 4.406], [-6.005, 4.002, 5.706], [2.0, 3.998, 5.708], [-2.0, 3.994, 5.705], [-2.004, 5.998, 7.255], [-2.0, 1.994, 7.269], [1.99, 1.998, 7.27], [-4.01, 2.004, 8.802], [-4.002, 5.983, 8.798], [-0.006, 1.991, 8.821], [-0.018, 4.016, 10.111], [-3.986, 7.969, 10.11], [-4.013, 3.996, 10.126], [1.995, 3.978, 11.407], [-2.011, 3.997, 11.458], [-6.006, 3.997, 11.457], [-1.766, 1.963, 12.554], [1.804, 2.004, 12.615], [-1.997, 6.003, 12.643], [1.928, 4.006, 14.267], [-0.084, 2.028, 14.594], [-3.628, 7.523, 14.825], [-0.547, 4.529, 14.688], [-3.059, 5.058, 14.717], [-5.125, 2.992, 14.766], [-5.552, 5.552, 14.967], [-2.615, 2.489, 14.845], [-4.584, 6.518, 17.118], [-4.077, 4.034, 16.734], [0.382, 5.52, 16.943], [0.951, 3.048, 16.67], [-6.616, 4.531, 17.017], [-2.11, 6.026, 16.841], [-1.538, 3.527, 16.842], [-1.114, 0.988, 16.679], [1.94, 3.978, 18.86], [-5.584, 5.485, 19.172], [-4.999, 3.02, 18.839], [-0.567, 4.477, 18.963], [-0.04, 1.99, 18.885], [-3.534, 7.505, 19.133], [-3.09, 4.935, 18.863], [-2.511, 2.474, 18.942], [0.419, 5.533, 21.012], [0.974, 3.009, 21.11], [-6.631, 4.468, 21.268], [-2.061, 6.005, 20.902], [-1.579, 3.505, 21.0], [-1.096, 0.987, 21.092], [-4.528, 6.551, 21.242], [-4.1, 4.029, 21.004]]}}, {"contact_face": "(100)", "contact_strains_percent": [-3.1, -3.1], "area_angstrom2": 80.1, "formula": "Cu42Ga20In20P45Zn51", "electron_barrier_eV": 0.87, "hole_barrier_eV": 0.86, "interface_energy_J_per_m2": 0.9, "k_mesh": [4, 4, 1], "largest_force_eV_per_angstrom": 0.038, "relaxation_settled": true, "thickest_mixed_layer_angstrom": 0.0, "contact_atoms": 93, "contact_atoms_over_3.6_angstrom_from_the_semiconductors": 67, "structure_from_the_learned_potential": {"lattice_angstrom": [[4.002, 8.004, 0.0], [-8.004, 4.002, 0.0], [0.83, 4.139, 39.444]], "species": ["Zn", "Zn", "Zn", "Zn", "Zn", "Zn", "Zn", "Zn", "Zn", "Zn", "Cu", "Cu", "Cu", "Cu", "Cu", "Cu", "Cu", "Cu", "Zn", "Zn", "Cu", "Zn", "Zn", "Zn", "Cu", "Zn", "Zn", "Zn", "Zn", "Zn", "Cu", "P", "P", "P", "P", "P", "In", "In", "In", "In", "In", "P", "P", "P", "P", "P", "Ga", "Ga", "Ga", "Ga", "Ga", "P", "P", "P", "P", "P", "In", "In", "In", "In", "In", "P", "P", "P", "P", "P", "Ga", "Ga", "Ga", "Ga", "Ga", "P", "P", "P", "P", "P", "In", "In", "In", "In", "In", "P", "P", "P", "P", "P", "Ga", "Ga", "Ga", "Ga", "Ga", "P", "P", "P", "P", "P", "In", "In", "In", "In", "In", "P", "P", "P", "P", "P", "Ga", "Ga", "Ga", "Ga", "Ga", "P", "P", "P", "P", "P", "Zn", "Cu", "Zn", "Zn", "Zn", "Zn", "Zn", "Zn", "Zn", "Zn", "Zn", "Zn", "Cu", "Cu", "Cu", "Cu", "Cu", "Cu", "Cu", "Cu", "Cu", "Cu", "Zn", "Zn", "Zn", "Zn", "Zn", "Zn", "Zn", "Zn", "Zn", "Zn", "Cu", "Cu", "Cu", "Cu", "Cu", "Cu", "Cu", "Cu", "Cu", "Cu", "Zn", "Zn", "Zn", "Zn", "Zn", "Zn", "Zn", "Zn", "Zn", "Zn", "Cu", "Cu", "Cu", "Cu", "Cu", "Cu", "Cu", "Cu", "Cu", "Cu"], "cartesian_positions_angstrom": [[0.006, 2.128, -16.762], [3.467, 7.164, -16.598], [-2.78, 2.393, -16.67], [0.879, 7.615, -16.597], [-2.47, 5.434, -16.461], [-5.344, 5.767, -16.501], [-1.626, 10.697, -16.466], [-4.994, 8.531, -16.433], [-1.986, 8.095, -16.38], [0.483, 4.889, -16.563], [-1.243, 3.776, -15.22], [-6.935, 4.282, -15.165], [-4.007, 4.003, -15.154], [-3.751, 7.018, -14.972], [-1.443, 0.962, -15.023], [-0.608, 6.427, -14.858], [-0.028, 9.149, -14.868], [-3.763, 9.771, -14.61], [1.848, 6.562, -14.4], [0.41, 2.38, -14.17], [-5.831, 8.143, -14.004], [-2.008, 8.203, -13.786], [-5.263, 5.587, -13.708], [-1.59, 10.734, -13.655], [-2.519, 5.39, -13.611], [-2.593, 2.606, -13.51], [-0.078, 4.691, -13.044], [-4.059, 11.874, -12.952], [0.118, 7.815, -12.653], [-3.986, 7.752, -12.415], [-4.047, 4.116, -12.149], [1.877, 4.092, -11.54], [-1.884, 4.063, -11.524], [2.09, 7.989, -11.493], [-6.153, 3.96, -11.46], [-1.922, 7.982, -11.307], [-6.066, 6.056, -9.97], [-1.966, 2.0, -9.934], [2.027, 6.032, -9.887], [-1.995, 10.027, -9.818], [-2.009, 5.961, -9.797], [-4.068, 6.008, -8.354], [0.0, 2.012, -8.332], [-3.959, 2.021, -8.341], [0.03, 5.996, -8.311], [-4.01, 10.004, -8.3], [-4.008, 4.014, -7.027], [-4.006, 7.999, -7.016], [-0.001, 0.009, -7.018], [0.011, 4.003, -7.008], [0.015, 8.014, -7.027], [-6.001, 4.001, -5.719], [2.005, 3.996, -5.707], [2.005, 8.008, -5.713], [-2.002, 4.008, -5.722], [-1.994, 8.002, -5.728], [-2.001, 10.005, -4.164], [-6.003, 6.003, -4.164], [2.001, 6.003, -4.164], [-2.001, 2.001, -4.164], [-2.001, 6.003, -4.164], [0.0, 10.005, -2.616], [-4.002, 6.003, -2.616], [-4.002, 10.005, -2.616], [0.0, 2.001, -2.616], [0.0, 6.003, -2.616], [-4.002, 4.002, -1.308], [-4.002, 8.004, -1.308], [0.0, 0.0, -1.308], [0.0, 4.002, -1.308], [0.0, 8.004, -1.308], [-6.003, 4.002, 0.0], [2.001, 4.002, 0.0], [2.001, 8.004, 0.0], [-2.001, 4.002, 0.0], [-2.001, 8.004, 0.0], [-2.001, 10.005, 1.549], [-6.003, 6.003, 1.549], [2.001, 6.003, 1.549], [-2.001, 2.001, 1.549], [-2.001, 6.003, 1.549], [0.0, 10.005, 3.098], [-4.002, 6.003, 3.098], [-4.002, 10.005, 3.098], [0.0, 2.001, 3.098], [0.0, 6.003, 3.098], [-4.002, 4.002, 4.406], [-4.002, 8.004, 4.406], [0.0, 0.0, 4.406], [0.0, 4.002, 4.406], [0.0, 8.004, 4.406], [-6.004, 4.004, 5.714], [2.0, 3.991, 5.716], [2.009, 7.994, 5.705], [-2.0, 3.994, 5.716], [-2.004, 7.998, 5.708], [2.007, 6.0, 7.258], [-2.009, 10.002, 7.254], [-2.022, 6.0, 7.261], [-1.986, 1.984, 7.261], [-6.001, 6.0, 7.277], [0.0, 9.979, 8.78], [-0.002, 6.005, 8.787], [-4.008, 6.039, 8.833], [-4.005, 9.977, 8.829], [0.003, 1.962, 8.849], [-3.998, 3.988, 10.045], [-0.055, 7.999, 10.104], [0.057, 4.014, 10.091], [-3.974, 11.943, 10.169], [-3.982, 8.022, 10.207], [-2.005, 4.065, 11.346], [1.901, 7.88, 11.46], [-5.916, 3.903, 11.438], [-6.007, 8.029, 11.538], [-1.971, 8.012, 11.544], [-1.132, 2.017, 12.169], [-6.523, 5.922, 12.345], [1.493, 5.963, 13.002], [-1.854, 9.963, 12.906], [-1.936, 6.031, 12.796], [1.107, 8.814, 13.52], [-5.078, 4.35, 13.733], [-4.84, 7.212, 13.706], [-2.52, 3.667, 13.721], [0.108, 0.528, 13.905], [0.27, 3.358, 13.894], [-4.21, 9.659, 14.123], [-2.498, 7.961, 14.428], [-4.153, 2.292, 14.99], [-3.367, 5.639, 14.956], [-0.777, 5.262, 14.96], [-1.447, 2.008, 15.206], [1.784, 4.788, 15.277], [2.33, 7.312, 15.235], [-0.206, 7.651, 15.15], [-2.61, 10.977, 15.283], [-6.276, 5.915, 15.318], [-2.388, 3.86, 16.61], [0.252, 3.442, 16.681], [-0.006, 0.612, 16.711], [-4.569, 7.209, 16.544], [-4.97, 4.254, 16.549], [-1.65, 9.194, 16.664], [-4.365, 9.816, 16.811], [-1.945, 6.637, 16.73], [1.121, 8.913, 16.844], [0.728, 6.22, 16.961], [-4.059, 2.619, 18.153], [-0.52, 7.804, 18.456], [-0.87, 4.961, 18.385], [-1.252, 2.233, 18.263], [-2.653, 11.027, 18.075], [-3.177, 8.176, 18.387], [-3.581, 5.461, 18.219], [2.434, 7.438, 18.365], [2.072, 4.53, 18.207], [-6.248, 5.861, 18.03], [-2.508, 3.773, 19.804], [1.124, 9.076, 19.77], [0.846, 6.17, 19.837], [0.518, 3.33, 19.732], [-5.22, 4.215, 19.756], [-1.664, 9.538, 19.875], [-2.056, 6.569, 19.944], [0.166, 0.62, 19.657], [-4.364, 9.822, 19.826], [-4.811, 6.961, 19.86], [-4.033, 2.641, 21.435], [-0.436, 7.942, 21.357], [-0.76, 4.877, 21.227], [-1.148, 2.147, 21.186], [-2.85, 11.128, 21.487], [-3.236, 8.248, 21.439], [-3.667, 5.313, 21.4], [2.474, 7.526, 21.213], [2.037, 4.516, 21.436], [-6.409, 5.73, 21.429]]}, "structure_relaxed_in_r2scan": {"lattice_angstrom": [[4.002, 8.004, 0.0], [-8.004, 4.002, 0.0], [0.859, 4.145, 39.494]], "species": ["Zn", "Zn", "Zn", "Zn", "Zn", "Zn", "Zn", "Zn", "Zn", "Zn", "Cu", "Cu", "Cu", "Cu", "Cu", "Cu", "Cu", "Cu", "Zn", "Zn", "Cu", "Zn", "Zn", "Zn", "Cu", "Zn", "Zn", "Zn", "Zn", "Zn", "Cu", "P", "P", "P", "P", "P", "In", "In", "In", "In", "In", "P", "P", "P", "P", "P", "Ga", "Ga", "Ga", "Ga", "Ga", "P", "P", "P", "P", "P", "In", "In", "In", "In", "In", "P", "P", "P", "P", "P", "Ga", "Ga", "Ga", "Ga", "Ga", "P", "P", "P", "P", "P", "In", "In", "In", "In", "In", "P", "P", "P", "P", "P", "Ga", "Ga", "Ga", "Ga", "Ga", "P", "P", "P", "P", "P", "In", "In", "In", "In", "In", "P", "P", "P", "P", "P", "Ga", "Ga", "Ga", "Ga", "Ga", "P", "P", "P", "P", "P", "Zn", "Cu", "Zn", "Zn", "Zn", "Zn", "Zn", "Zn", "Zn", "Zn", "Zn", "Zn", "Cu", "Cu", "Cu", "Cu", "Cu", "Cu", "Cu", "Cu", "Cu", "Cu", "Zn", "Zn", "Zn", "Zn", "Zn", "Zn", "Zn", "Zn", "Zn", "Zn", "Cu", "Cu", "Cu", "Cu", "Cu", "Cu", "Cu", "Cu", "Cu", "Cu", "Zn", "Zn", "Zn", "Zn", "Zn", "Zn", "Zn", "Zn", "Zn", "Zn", "Cu", "Cu", "Cu", "Cu", "Cu", "Cu", "Cu", "Cu", "Cu", "Cu"], "cartesian_positions_angstrom": [[0.01, 2.127, -16.773], [3.483, 7.174, -16.6], [-2.81, 2.402, -16.692], [0.88, 7.593, -16.593], [-2.49, 5.418, -16.443], [-5.334, 5.772, -16.497], [-1.654, 10.696, -16.476], [-5.008, 8.546, -16.402], [-2.006, 8.086, -16.36], [0.463, 4.878, -16.528], [-1.273, 3.744, -15.203], [-6.927, 4.307, -15.161], [-4.022, 3.982, -15.164], [-3.757, 7.042, -14.951], [-1.452, 0.961, -15.06], [-0.619, 6.445, -14.846], [-0.048, 9.125, -14.897], [-3.763, 9.781, -14.589], [1.849, 6.538, -14.419], [0.376, 2.368, -14.112], [-5.807, 8.137, -13.947], [-2.018, 8.228, -13.742], [-5.257, 5.574, -13.712], [-1.598, 10.738, -13.671], [-2.537, 5.376, -13.652], [-2.638, 2.563, -13.522], [-0.072, 4.712, -13.05], [-4.02, 11.832, -12.948], [0.119, 7.754, -12.666], [-3.967, 7.649, -12.386], [-4.036, 4.088, -12.143], [1.897, 4.092, -11.548], [-1.885, 4.08, -11.541], [2.102, 7.998, -11.54], [-6.128, 3.969, -11.447], [-1.912, 7.983, -11.294], [-6.064, 6.064, -9.966], [-1.964, 2.004, -9.962], [2.042, 6.049, -9.916], [-1.992, 10.026, -9.818], [-2.001, 5.958, -9.794], [-4.065, 6.011, -8.353], [-0.005, 2.015, -8.34], [-3.948, 2.017, -8.348], [0.046, 6.001, -8.32], [-4.008, 10.003, -8.302], [-4.005, 4.012, -7.034], [-4.006, 7.997, -7.016], [-0.001, 0.008, -7.024], [0.011, 4.008, -7.016], [0.018, 8.014, -7.03], [-6.003, 4.001, -5.719], [2.004, 3.998, -5.705], [2.007, 8.008, -5.712], [-2.002, 4.01, -5.722], [-1.992, 8.005, -5.726], [-2.001, 10.005, -4.164], [-6.003, 6.003, -4.164], [2.001, 6.003, -4.164], [-2.001, 2.001, -4.164], [-2.001, 6.003, -4.164], [0.0, 10.005, -2.616], [-4.002, 6.003, -2.616], [-4.002, 10.005, -2.616], [0.0, 2.001, -2.616], [0.0, 6.003, -2.616], [-4.002, 4.002, -1.308], [-4.002, 8.004, -1.308], [0.0, 0.0, -1.308], [0.0, 4.002, -1.308], [0.0, 8.004, -1.308], [-6.003, 4.002, 0.0], [2.001, 4.002, 0.0], [2.001, 8.004, 0.0], [-2.001, 4.002, 0.0], [-2.001, 8.004, 0.0], [-2.001, 10.005, 1.549], [-6.003, 6.003, 1.549], [2.001, 6.003, 1.549], [-2.001, 2.001, 1.549], [-2.001, 6.003, 1.549], [0.0, 10.005, 3.098], [-4.002, 6.003, 3.098], [-4.002, 10.005, 3.098], [0.0, 2.001, 3.098], [0.0, 6.003, 3.098], [-4.002, 4.002, 4.406], [-4.002, 8.004, 4.406], [0.0, 0.0, 4.406], [0.0, 4.002, 4.406], [0.0, 8.004, 4.406], [-6.006, 4.008, 5.714], [1.997, 3.994, 5.713], [2.005, 7.998, 5.704], [-2.005, 3.996, 5.716], [-2.006, 8.001, 5.705], [1.998, 6.0, 7.254], [-2.018, 10.003, 7.25], [-2.037, 6.004, 7.262], [-1.995, 1.985, 7.26], [-6.011, 6.003, 7.281], [-0.013, 9.992, 8.774], [-0.016, 6.013, 8.775], [-4.021, 6.048, 8.842], [-4.015, 9.972, 8.822], [-0.011, 1.959, 8.841], [-4.019, 3.997, 10.054], [-0.065, 8.009, 10.097], [0.04, 4.021, 10.074], [-3.99, 11.932, 10.158], [-3.997, 8.028, 10.224], [-2.018, 4.067, 11.337], [1.89, 7.885, 11.446], [-5.947, 3.907, 11.443], [-6.048, 8.051, 11.541], [-1.979, 8.021, 11.541], [-1.162, 2.01, 12.194], [-6.473, 5.933, 12.337], [1.416, 5.983, 13.027], [-1.831, 9.954, 12.921], [-1.904, 6.046, 12.79], [1.055, 8.796, 13.502], [-5.102, 4.353, 13.762], [-4.832, 7.209, 13.741], [-2.502, 3.704, 13.712], [0.143, 0.531, 13.905], [0.303, 3.37, 13.867], [-4.232, 9.68, 14.051], [-2.521, 7.981, 14.458], [-4.132, 2.303, 14.989], [-3.344, 5.642, 14.953], [-0.758, 5.259, 14.942], [-1.431, 2.006, 15.147], [1.8, 4.795, 15.288], [2.326, 7.324, 15.213], [-0.211, 7.64, 15.149], [-2.622, 10.936, 15.266], [-6.297, 5.934, 15.324], [-2.385, 3.838, 16.592], [0.239, 3.432, 16.667], [0.007, 0.621, 16.7], [-4.55, 7.206, 16.524], [-4.988, 4.259, 16.517], [-1.646, 9.178, 16.638], [-4.366, 9.824, 16.799], [-1.914, 6.614, 16.727], [1.144, 8.923, 16.832], [0.741, 6.224, 16.972], [-4.068, 2.623, 18.125], [-0.52, 7.815, 18.463], [-0.865, 4.94, 18.376], [-1.244, 2.234, 18.294], [-2.651, 11.008, 18.075], [-3.174, 8.168, 18.391], [-3.577, 5.461, 18.192], [2.449, 7.458, 18.361], [2.086, 4.516, 18.187], [-6.23, 5.872, 18.039], [-2.512, 3.772, 19.828], [1.123, 9.082, 19.787], [0.863, 6.165, 19.84], [0.535, 3.346, 19.753], [-5.202, 4.216, 19.768], [-1.652, 9.543, 19.902], [-2.053, 6.552, 19.953], [0.18, 0.618, 19.669], [-4.358, 9.832, 19.836], [-4.801, 6.947, 19.882], [-4.015, 2.627, 21.49], [-0.415, 7.934, 21.396], [-0.747, 4.891, 21.276], [-1.133, 2.142, 21.223], [-2.832, 11.138, 21.522], [-3.234, 8.263, 21.452], [-3.664, 5.292, 21.453], [2.486, 7.535, 21.259], [2.072, 4.525, 21.465], [-6.408, 5.72, 21.468]]}}, {"contact_face": "(110)", "contact_strains_percent": [2.8, -3.1], "area_angstrom2": 96.1, "formula": "Cu55Ga24In30P54Zn56", "electron_barrier_eV": 0.81, "hole_barrier_eV": 0.92, "interface_energy_J_per_m2": 0.89, "rough_electron_barriers_at_the_semiconductors_upper_and_lower_faces_from_the_field_in_its_middle_eV": [0.92, 0.7], "k_mesh": [4, 2, 1], "largest_force_eV_per_angstrom": 0.047, "relaxation_settled": true, "thickest_mixed_layer_angstrom": 0.0, "contact_atoms": 111, "contact_atoms_over_3.6_angstrom_from_the_semiconductors": 82, "structure_from_the_learned_potential": {"lattice_angstrom": [[8.004, 0.0, 0.0], [0.0, 12.006, 0.0], [0.01, -0.053, 40.818]], "species": ["Zn", "Zn", "Zn", "Zn", "Zn", "Zn", "Zn", "Zn", "Cu", "Cu", "Cu", "Cu", "Cu", "Cu", "Cu", "Cu", "Cu", "Cu", "Cu", "Cu", "Zn", "Zn", "Cu", "Cu", "Cu", "Zn", "Zn", "Zn", "Zn", "Zn", "Zn", "P", "P", "P", "P", "P", "P", "In", "In", "In", "In", "In", "In", "P", "P", "P", "P", "P", "P", "Ga", "Ga", "Ga", "Ga", "Ga", "Ga", "P", "P", "P", "P", "P", "P", "In", "In", "In", "In", "In", "In", "P", "P", "P", "P", "P", "P", "Ga", "Ga", "Ga", "Ga", "Ga", "Ga", "P", "P", "P", "P", "P", "P", "In", "In", "In", "In", "In", "In", "P", "P", "P", "P", "P", "P", "Ga", "Ga", "Ga", "Ga", "Ga", "Ga", "P", "P", "P", "P", "P", "P", "In", "In", "In", "In", "In", "In", "P", "P", "P", "P", "P", "P", "Ga", "Ga", "Ga", "Ga", "Ga", "Ga", "P", "P", "P", "P", "P", "P", "In", "In", "In", "In", "In", "In", "Zn", "Zn", "Zn", "Zn", "Zn", "Zn", "Zn", "Zn", "Cu", "Cu", "Cu", "Cu", "Cu", "Cu", "Cu", "Cu", "Cu", "Cu", "Cu", "Cu", "Cu", "Cu", "Cu", "Cu", "Zn", "Zn", "Zn", "Zn", "Zn", "Zn", "Zn", "Zn", "Cu", "Zn", "Cu", "Zn", "Cu", "Zn", "Cu", "Zn", "Cu", "Zn", "Cu", "Zn", "Cu", "Zn", "Cu", "Zn", "Cu", "Zn", "Cu", "Zn", "Cu", "Zn", "Cu", "Zn", "Cu", "Zn", "Cu", "Zn", "Cu", "Zn", "Cu", "Zn", "Cu", "Zn", "Cu", "Zn", "Cu", "Zn", "Cu", "Zn", "Cu", "Zn", "Cu", "Zn", "Cu", "Zn", "Cu", "Zn"], "cartesian_positions_angstrom": [[2.004, 10.084, -15.548], [6.008, 10.035, -15.52], [6.006, 6.922, -15.476], [6.007, 1.255, -15.458], [2.007, 1.22, -15.418], [6.009, 3.999, -15.291], [2.007, 6.811, -15.281], [2.005, 4.078, -15.231], [7.999, 11.751, -15.331], [3.969, 8.351, -15.33], [4.018, 11.748, -15.332], [0.042, 8.347, -15.328], [4.052, 5.529, -14.941], [7.964, 5.532, -14.938], [3.994, 2.563, -14.818], [0.017, 2.56, -14.818], [2.005, 8.672, -13.617], [6.008, 11.547, -13.637], [6.007, 8.567, -13.623], [2.006, 11.472, -13.604], [7.975, 10.052, -13.56], [4.038, 10.052, -13.558], [2.005, 2.45, -13.256], [6.006, 5.714, -13.275], [6.007, 2.399, -13.248], [3.958, 7.238, -12.864], [0.049, 7.239, -12.861], [3.959, 4.189, -12.805], [0.043, 4.183, -12.803], [3.992, 0.773, -12.793], [0.016, 0.772, -12.792], [2.003, 7.892, -11.503], [6.002, 4.006, -11.501], [2.001, 4.019, -11.478], [6.002, 7.898, -11.484], [6.006, 0.122, -11.451], [2.004, 0.13, -11.44], [2.004, 9.989, -9.982], [6.006, 9.999, -9.965], [2.0, 5.973, -9.859], [2.002, 2.1, -9.832], [6.002, 5.962, -9.838], [6.004, 2.069, -9.819], [4.0, 10.008, -8.394], [0.006, 10.008, -8.395], [0.005, 5.996, -8.309], [3.995, 5.996, -8.309], [0.006, 2.019, -8.293], [3.998, 2.019, -8.293], [0.004, -0.017, -7.036], [0.003, 4.008, -6.988], [0.003, 8.028, -7.038], [4.004, 11.989, -7.036], [4.004, 4.008, -6.988], [4.004, 8.028, -7.038], [6.006, -0.008, -5.73], [6.006, 4.005, -5.705], [6.006, 8.008, -5.732], [2.004, 12.0, -5.729], [2.004, 4.004, -5.704], [2.004, 8.008, -5.731], [6.003, 10.005, -4.164], [6.003, 2.001, -4.164], [6.003, 6.003, -4.164], [2.001, 10.005, -4.164], [2.001, 2.001, -4.164], [2.001, 6.003, -4.164], [8.004, 10.005, -2.616], [0.0, 2.001, -2.616], [0.0, 6.003, -2.616], [4.002, 10.005, -2.616], [4.002, 2.001, -2.616], [4.002, 6.003, -2.616], [0.0, 0.0, -1.308], [0.0, 4.002, -1.308], [0.0, 8.004, -1.308], [4.002, 12.006, -1.308], [4.002, 4.002, -1.308], [4.002, 8.004, -1.308], [6.003, 0.0, 0.0], [6.003, 4.002, 0.0], [6.003, 8.004, 0.0], [2.001, 12.006, 0.0], [2.001, 4.002, 0.0], [2.001, 8.004, 0.0], [6.003, 10.005, 1.549], [6.003, 2.001, 1.549], [6.003, 6.003, 1.549], [2.001, 10.005, 1.549], [2.001, 2.001, 1.549], [2.001, 6.003, 1.549], [8.004, 10.005, 3.098], [0.0, 2.001, 3.098], [0.0, 6.003, 3.098], [4.002, 10.005, 3.098], [4.002, 2.001, 3.098], [4.002, 6.003, 3.098], [0.0, 0.0, 4.406], [0.0, 4.002, 4.406], [0.0, 8.004, 4.406], [4.002, 12.006, 4.406], [4.002, 4.002, 4.406], [4.002, 8.004, 4.406], [6.004, 0.0, 5.712], [6.004, 3.996, 5.713], [6.004, 7.993, 5.713], [2.002, 12.006, 5.712], [2.002, 3.996, 5.713], [2.002, 7.994, 5.713], [1.999, 10.001, 7.253], [6.001, 10.001, 7.253], [1.999, 5.994, 7.267], [6.0, 5.994, 7.268], [1.999, 1.999, 7.268], [6.001, 2.0, 7.268], [8.002, 9.996, 8.802], [4.0, 9.996, 8.802], [8.002, 5.988, 8.822], [8.002, 1.996, 8.822], [3.999, 5.988, 8.823], [3.999, 1.996, 8.823], [0.004, 11.991, 10.106], [4.002, 11.991, 10.106], [0.003, 8.0, 10.105], [4.002, 8.0, 10.106], [0.001, 3.992, 10.137], [4.001, 3.991, 10.138], [2.002, 11.969, 11.429], [6.004, 11.968, 11.423], [6.004, 8.009, 11.422], [2.002, 8.008, 11.427], [2.0, 3.984, 11.469], [6.003, 3.984, 11.464], [5.993, 6.028, 13.017], [1.987, 6.027, 13.024], [5.995, 1.94, 13.02], [1.985, 1.942, 13.029], [1.996, 9.989, 13.036], [5.998, 9.989, 13.031], [4.004, 10.0, 15.008], [8.002, 10.0, 15.008], [4.0, 6.953, 15.069], [0.003, 6.953, 15.07], [0.004, 1.038, 15.075], [3.999, 1.04, 15.075], [4.005, 3.997, 15.226], [8.007, 3.998, 15.228], [6.004, 8.514, 15.367], [6.004, 11.483, 15.375], [2.003, 8.521, 15.384], [2.002, 11.471, 15.391], [2.004, 5.482, 15.498], [6.007, 2.51, 15.489], [6.007, 5.484, 15.489], [2.005, 2.516, 15.502], [8.008, 8.528, 17.119], [4.005, 11.463, 17.126], [4.005, 8.528, 17.119], [0.003, 11.463, 17.128], [4.008, 5.552, 17.281], [8.009, 2.445, 17.283], [8.006, 5.552, 17.282], [4.004, 2.446, 17.284], [6.006, 9.991, 17.408], [2.004, 0.925, 17.41], [2.005, 7.066, 17.41], [2.004, 9.99, 17.432], [6.006, 0.928, 17.393], [6.007, 7.072, 17.39], [6.007, 3.994, 17.432], [2.005, 4.005, 17.448], [2.011, 8.522, 19.493], [4.008, 7.052, 19.337], [6.011, 8.522, 19.459], [0.011, 7.054, 19.337], [2.009, 11.453, 19.475], [4.011, 9.993, 19.321], [6.012, 11.466, 19.439], [0.007, 9.991, 19.322], [2.011, 2.459, 19.379], [4.005, 0.936, 19.336], [6.011, 2.439, 19.364], [0.013, 0.938, 19.337], [2.009, 5.551, 19.392], [4.012, 4.002, 19.318], [6.014, 5.558, 19.348], [0.006, 4.0, 19.318], [0.004, 8.486, 21.447], [2.011, 6.964, 21.446], [4.019, 8.485, 21.446], [6.013, 6.956, 21.41], [0.02, 11.505, 21.452], [2.012, 9.983, 21.53], [4.003, 11.506, 21.451], [6.013, 10.014, 21.476], [0.006, 2.542, 21.408], [2.011, 1.026, 21.395], [4.017, 2.541, 21.407], [6.014, 1.0, 21.395], [0.011, 5.448, 21.414], [2.011, 4.005, 21.328], [4.011, 5.448, 21.415], [6.013, 4.011, 21.272], [6.018, 8.43, 23.398], [-0.0, 6.854, 23.482], [2.016, 8.353, 23.494], [4.03, 6.854, 23.483], [6.018, 11.589, 23.44], [0.027, 9.997, 23.504], [2.016, 11.635, 23.425], [4.003, 9.997, 23.503], [6.018, 2.612, 23.281], [0.006, 1.147, 23.496], [2.017, 2.589, 23.334], [4.026, 1.146, 23.496], [6.018, 5.353, 23.352], [0.023, 3.971, 23.681], [2.016, 5.392, 23.407], [4.009, 3.971, 23.68]]}, "structure_relaxed_in_r2scan": {"lattice_angstrom": [[8.004, 0.0, 0.0], [0.0, 12.006, 0.0], [0.009, -0.056, 40.859]], "species": ["Zn", "Zn", "Zn", "Zn", "Zn", "Zn", "Zn", "Zn", "Cu", "Cu", "Cu", "Cu", "Cu", "Cu", "Cu", "Cu", "Cu", "Cu", "Cu", "Cu", "Zn", "Zn", "Cu", "Cu", "Cu", "Zn", "Zn", "Zn", "Zn", "Zn", "Zn", "P", "P", "P", "P", "P", "P", "In", "In", "In", "In", "In", "In", "P", "P", "P", "P", "P", "P", "Ga", "Ga", "Ga", "Ga", "Ga", "Ga", "P", "P", "P", "P", "P", "P", "In", "In", "In", "In", "In", "In", "P", "P", "P", "P", "P", "P", "Ga", "Ga", "Ga", "Ga", "Ga", "Ga", "P", "P", "P", "P", "P", "P", "In", "In", "In", "In", "In", "In", "P", "P", "P", "P", "P", "P", "Ga", "Ga", "Ga", "Ga", "Ga", "Ga", "P", "P", "P", "P", "P", "P", "In", "In", "In", "In", "In", "In", "P", "P", "P", "P", "P", "P", "Ga", "Ga", "Ga", "Ga", "Ga", "Ga", "P", "P", "P", "P", "P", "P", "In", "In", "In", "In", "In", "In", "Zn", "Zn", "Zn", "Zn", "Zn", "Zn", "Zn", "Zn", "Cu", "Cu", "Cu", "Cu", "Cu", "Cu", "Cu", "Cu", "Cu", "Cu", "Cu", "Cu", "Cu", "Cu", "Cu", "Cu", "Zn", "Zn", "Zn", "Zn", "Zn", "Zn", "Zn", "Zn", "Cu", "Zn", "Cu", "Zn", "Cu", "Zn", "Cu", "Zn", "Cu", "Zn", "Cu", "Zn", "Cu", "Zn", "Cu", "Zn", "Cu", "Zn", "Cu", "Zn", "Cu", "Zn", "Cu", "Zn", "Cu", "Zn", "Cu", "Zn", "Cu", "Zn", "Cu", "Zn", "Cu", "Zn", "Cu", "Zn", "Cu", "Zn", "Cu", "Zn", "Cu", "Zn", "Cu", "Zn", "Cu", "Zn", "Cu", "Zn"], "cartesian_positions_angstrom": [[2.006, 10.089, -15.545], [6.008, 10.037, -15.515], [6.008, 6.875, -15.529], [6.008, 1.278, -15.516], [2.006, 1.245, -15.475], [6.009, 4.011, -15.326], [2.006, 6.788, -15.317], [2.006, 4.074, -15.249], [8.001, 11.782, -15.349], [3.974, 8.316, -15.343], [4.015, 11.782, -15.349], [0.038, 8.315, -15.342], [4.041, 5.533, -14.918], [7.975, 5.534, -14.919], [3.998, 2.544, -14.822], [0.014, 2.542, -14.823], [2.006, 8.645, -13.627], [6.008, 11.599, -13.652], [6.008, 8.509, -13.642], [2.006, 11.522, -13.616], [7.972, 10.055, -13.616], [4.044, 10.055, -13.616], [2.005, 2.414, -13.269], [6.008, 5.718, -13.293], [6.007, 2.373, -13.263], [3.962, 7.276, -12.852], [0.049, 7.276, -12.852], [3.974, 4.137, -12.812], [0.036, 4.136, -12.813], [3.994, 0.747, -12.763], [0.017, 0.746, -12.761], [2.006, 7.882, -11.494], [6.007, 4.006, -11.523], [2.005, 4.017, -11.504], [6.007, 7.896, -11.475], [6.008, 0.136, -11.443], [2.006, 0.132, -11.426], [2.004, 9.98, -9.996], [6.006, 10.002, -9.981], [2.003, 5.959, -9.867], [2.004, 2.114, -9.837], [6.005, 5.958, -9.842], [6.006, 2.08, -9.814], [4.001, 10.005, -8.4], [0.007, 10.005, -8.4], [0.009, 5.989, -8.312], [3.997, 5.988, -8.312], [0.01, 2.019, -8.293], [3.998, 2.019, -8.293], [0.004, -0.024, -7.041], [0.003, 4.006, -6.987], [0.002, 8.026, -7.045], [4.003, 11.982, -7.041], [4.004, 4.006, -6.987], [4.004, 8.026, -7.045], [6.005, -0.007, -5.728], [6.005, 4.005, -5.698], [6.005, 8.009, -5.729], [2.003, 12.0, -5.726], [2.003, 4.004, -5.697], [2.003, 8.009, -5.729], [6.003, 10.005, -4.164], [6.003, 2.001, -4.164], [6.003, 6.003, -4.164], [2.001, 10.005, -4.164], [2.001, 2.001, -4.164], [2.001, 6.003, -4.164], [8.004, 10.005, -2.616], [0.0, 2.001, -2.616], [0.0, 6.003, -2.616], [4.002, 10.005, -2.616], [4.002, 2.001, -2.616], [4.002, 6.003, -2.616], [0.0, 0.0, -1.308], [0.0, 4.002, -1.308], [0.0, 8.004, -1.308], [4.002, 12.006, -1.308], [4.002, 4.002, -1.308], [4.002, 8.004, -1.308], [6.003, 0.0, 0.0], [6.003, 4.002, 0.0], [6.003, 8.004, 0.0], [2.001, 12.006, 0.0], [2.001, 4.002, 0.0], [2.001, 8.004, 0.0], [6.003, 10.005, 1.549], [6.003, 2.001, 1.549], [6.003, 6.003, 1.549], [2.001, 10.005, 1.549], [2.001, 2.001, 1.549], [2.001, 6.003, 1.549], [8.004, 10.005, 3.098], [0.0, 2.001, 3.098], [0.0, 6.003, 3.098], [4.002, 10.005, 3.098], [4.002, 2.001, 3.098], [4.002, 6.003, 3.098], [0.0, 0.0, 4.406], [0.0, 4.002, 4.406], [0.0, 8.004, 4.406], [4.002, 12.006, 4.406], [4.002, 4.002, 4.406], [4.002, 8.004, 4.406], [6.003, 0.005, 5.711], [6.003, 4.0, 5.71], [6.003, 7.994, 5.712], [2.001, 12.011, 5.711], [2.001, 4.0, 5.71], [2.001, 7.994, 5.711], [2.002, 10.002, 7.249], [6.004, 10.002, 7.25], [2.001, 5.994, 7.272], [6.003, 5.994, 7.273], [2.001, 2.005, 7.271], [6.003, 2.005, 7.272], [8.005, 10.002, 8.791], [4.002, 10.002, 8.791], [8.005, 5.988, 8.824], [8.005, 2.011, 8.822], [4.002, 5.988, 8.824], [4.002, 2.011, 8.822], [0.004, 11.999, 10.099], [4.002, 11.999, 10.099], [0.003, 8.006, 10.102], [4.003, 8.006, 10.102], [0.002, 3.998, 10.16], [4.003, 3.998, 10.16], [2.003, 11.983, 11.408], [6.005, 11.983, 11.401], [6.005, 8.022, 11.405], [2.003, 8.023, 11.409], [2.002, 3.999, 11.491], [6.004, 3.998, 11.487], [6.002, 6.07, 13.027], [2.0, 6.071, 13.031], [6.004, 1.925, 13.025], [1.999, 1.927, 13.032], [2.003, 10.004, 13.012], [6.005, 10.005, 13.005], [4.006, 10.001, 14.972], [8.006, 10.001, 14.973], [4.006, 6.924, 15.069], [0.003, 6.924, 15.069], [0.005, 1.056, 15.09], [4.005, 1.055, 15.09], [4.003, 3.995, 15.328], [8.012, 3.995, 15.329], [6.007, 8.504, 15.323], [6.007, 11.488, 15.339], [2.005, 8.507, 15.345], [2.005, 11.48, 15.354], [2.006, 5.493, 15.508], [6.007, 2.505, 15.494], [6.008, 5.478, 15.498], [2.006, 2.497, 15.508], [8.011, 8.534, 17.057], [4.01, 11.448, 17.078], [4.006, 8.534, 17.057], [0.003, 11.448, 17.079], [4.01, 5.584, 17.326], [8.015, 2.41, 17.332], [8.009, 5.585, 17.326], [4.004, 2.41, 17.332], [6.009, 9.984, 17.398], [2.007, 0.883, 17.413], [2.007, 7.1, 17.411], [2.007, 9.987, 17.424], [6.009, 0.893, 17.389], [6.009, 7.106, 17.382], [6.01, 3.99, 17.429], [2.007, 4.003, 17.435], [2.011, 8.546, 19.528], [4.008, 7.102, 19.328], [6.013, 8.542, 19.494], [0.013, 7.103, 19.328], [2.01, 11.42, 19.512], [4.014, 9.99, 19.296], [6.013, 11.441, 19.463], [0.007, 9.989, 19.296], [2.011, 2.431, 19.376], [4.003, 0.881, 19.332], [6.012, 2.4, 19.367], [0.018, 0.882, 19.332], [2.01, 5.58, 19.394], [4.016, 4.0, 19.32], [6.013, 5.595, 19.348], [0.005, 3.999, 19.32], [0.005, 8.496, 21.458], [2.013, 6.977, 21.48], [4.02, 8.496, 21.458], [6.015, 6.97, 21.44], [0.024, 11.493, 21.472], [2.013, 9.974, 21.572], [4.001, 11.493, 21.471], [6.015, 10.014, 21.511], [0.007, 2.535, 21.39], [2.013, 1.015, 21.417], [4.019, 2.534, 21.389], [6.015, 0.981, 21.418], [0.012, 5.456, 21.385], [2.013, 4.005, 21.314], [4.013, 5.456, 21.386], [6.014, 4.009, 21.248], [6.017, 8.427, 23.443], [0.001, 6.835, 23.495], [2.015, 8.345, 23.547], [4.03, 6.835, 23.495], [6.018, 11.584, 23.476], [0.026, 9.989, 23.544], [2.015, 11.628, 23.46], [4.004, 9.989, 23.544], [6.018, 2.628, 23.271], [0.006, 1.159, 23.509], [2.016, 2.606, 23.325], [4.025, 1.159, 23.509], [6.018, 5.335, 23.332], [0.023, 3.974, 23.725], [2.016, 5.378, 23.402], [4.008, 3.974, 23.726]]}}], "notes_on_the_results": {"notes": ["in cells 1, 2 and 3 the two interfaces together are rich in the semiconductor's anions, as the search could choose among a face's endings and add atoms; a real contact with fewer to draw on could have another barrier", "the search could add or remove atoms at the chemical potentials given, as if from a reservoir, and the interface energy includes what that gained; had the two crystals been their only source, with pure elements left over or the alloy's proportions shifted, the same cells would give 0.99 J/m², or less if those elements reacted in turn", "along (001) this ordered alloy is a stack of pure planes, and the search tried only three of each face's four endings, so which parent compound's layer meets the contact, and a surplus of up to a plane, may come from that limit or from only a slight preference"]}, "run_times": ["structure search with the learned potential PET-MAD, 5 runs (99 to 219 atoms): 584 to 1,072 s each on 16 vCPUs (AMD EPYC).", "r²SCAN relaxation in our DFT code, 3 runs (99 to 178 atoms): 114 to 279 s each on 16 vCPUs (AMD EPYC).", "r²SCAN single point in our DFT code (135 atoms): 1,481 s on 16 vCPUs (Intel Xeon).", "r²SCAN single point in our DFT code (99 atoms): 131 s on 16 vCPUs (AMD EPYC).", "r²SCAN single point in our DFT code, 2 runs (178 to 219 atoms): 184 to 260 s each on 60 vCPUs (AMD EPYC, Intel Xeon).", "r²SCAN relaxation in our DFT code (219 atoms): 181 s on 60 vCPUs (AMD EPYC)."]}